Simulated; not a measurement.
{"formula": "Mg5FeRh6", "space_group": "Immm", "property": "magnetic ground state among collinear orders", "method": {"name": "r²SCAN", "program": "dft", "known_error": "On metals of V to Ni other than oxides and halides in our tests, it told rightly whether a magnet has a net moment or is an antiferromagnet in 82 of 96, made strong magnets' net moments 14% too large on average, and gave moments to 13 of 22 that have no magnetic order. Its competing phases and elements may have used any of our builds. Put on one zero, their energies agreed within 0.13 meV per atom in nine of ten, but about one magnetic run in fifty ended in another state."}, "notes": ["The moments are spins alone, and a site's is that within a sphere whose radius is about 0.4 of its atom's shortest bond.", "A label such as Rh1 counts that element's sites, in the structure's order.", "r²SCAN puts the magnetic metals Cr, Fe and Co too low in energy beside many of their compounds, so one that has been made can seem unstable, most of all where that element is among its competing phases.", "Plain r²SCAN's moments in the antiferromagnetic metals that we tested were about right where the measured ones are large, but 1 to 2 μB too high where those are about 2 μB or less. Plain r²SCAN also gives moments, small or large, to many metals that have no magnetic order."], "caution": "Some of these results are doubtful; see the notes after them.", "structure": {"cell": {"a": 4.336, "b": 6.141, "c": 13.02}, "sites": [["Mg", "2a", 0, 0, 0], ["Mg", "4i", 0, 0, 0.3302], ["Mg", "4j", 0.5, 0, 0.166], ["Fe", "2d", 0.5, 0, 0.5], ["Rh", "4h", 0, 0.2381, 0.5], ["Rh", "8l", 0, 0.256, 0.1621]], "relaxed_in": "r²SCAN", "starting_structure": "a calculated one from the Alexandria database"}, "values": {"magnetic_order": "antiferromagnetic", "kind_of_order_is_decided_in_this_method": true, "net_moment_μB_per_formula_unit": 0.0, "site_moments_μB": {"Fe": [3.45, -3.45], "Rh1": [0.31, -0.31], "Rh2": [0.18, -0.18]}, "list_of_orders": [{"order": "the ground state's order (spins opposed in none of the Fe–Fe pairs at 4.33 Å, all at 6.14 Å and half at 7.52 Å)", "energy_meV_per_magnetic_atom": -46}, {"order": "spins opposed in none of the Fe–Fe pairs at 4.33 Å, none at 6.14 Å and all at 7.52 Å", "energy_meV_per_magnetic_atom": -41}, {"order": "parallel spins", "energy_meV_per_magnetic_atom": 0}, {"order": "spins opposed in all of the Fe–Fe pairs at 4.33 Å, all at 6.14 Å and half at 7.52 Å", "energy_meV_per_magnetic_atom": 7.6}]}, "ground_state": {"method": "r²SCAN", "program": "dft", "energy_above_hull_meV_per_atom": 4}, "notes_on_the_results": {"notes": ["By their coarse meshes of k-points, the list's energies can be several meV off.", "Spins are parallel out to 4.34 Å, and opposed in all of the Fe–Fe pairs at 6.14 Å and in 2/3 at 7.52 Å. The spins form alternating (011) layers, 5.6 Å apart.", "This is the lowest state found from six collinear starts. The list's distances and energies, per Fe, are from rougher runs with fewer k-points, on the structure relaxed from parallel spins. With the two compared states relaxed and with the full k-points, this state lies 46 meV per Fe below parallel spins. The list leaves out further states, from +42 up."]}}